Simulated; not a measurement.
{"formula": "SmOF", "space_group": "R-3m", "property": "Seebeck coefficient against doping and temperature", "of": {"carriers": "holes"}, "method": {"name": "Boltzmann equation at a constant relaxation time, on r²SCAN's bands with spin–orbit coupling", "program": "VASP 6.6.1 and BoltzTraP2 26.3.1", "known_error": "In our only tests with gaps over 1 eV in r²SCAN, on three oxides and TiCoSb, whose gaps reach 2.2 eV, it fell short of all 14 measured coefficients, typically by a third."}, "notes": ["The bands are VASP's, with its own PAW files, since our DFT code can't give spin–orbit coupling with the PAW files that we made to hold 4f in the core. So their gap without the coupling can differ from the ground state's.", "BoltzTraP2 interpolated the bands from 110 k-points that symmetry leaves distinct, and misses further points near the edges by about 1 meV.", "Each mass is that of one parabolic band with as many holes and the same conductivity or Seebeck coefficient.", "While one sign of carrier conducts, the coefficient depends on how the relaxation time changes with energy, and not on its length. The second set of values has scattering in proportion to the density of states, which in doped crystals missed measurements by more, nearly always falling short, and sometimes had the wrong sign.", "Doping only moves the Fermi level in the static crystal's bands, which is crude at 10²¹ per cm³. Phonon drag and polarons are left out, and whether the crystal can be so doped or so heated isn't calculated.", "The remaining notes are on the crystal's structure and ground state.", "Sm is calculated as trivalent, with its 4f electrons held in the core, so their moment and levels are left out. Its PAW file is pslibrary's, regenerated with an added f projector that was set by agreement with VASP.", "Sm's empty 4f level may really lie below the conduction band, and narrow the gap.", "The gap in r²SCAN is usually too narrow, unless a real 4f level lies inside it."], "caution": "Some of these results are doubtful; see the notes after them.", "values": {"net_doping_per_cm3": [1e+18, 1e+19, 1e+20, 1e+21], "seebeck_coefficient_microvolt_per_K": {"300 K": [715, 517, 319, 124], "600 K": [772, 574, 376, 178], "900 K": [803, 604, 406, 207]}, "seebeck_coefficient_with_scattering_by_density_of_states_microvolt_per_K": {"300 K": [708, 510, 312, 118], "600 K": [760, 562, 363, 163], "900 K": [784, 586, 387, 186]}, "seebeck_coefficient_by_axis_microvolt_per_K": {"a": {"300 K": [715, 517, 319, 124], "600 K": [772, 574, 375, 177], "900 K": [801, 603, 404, 205]}, "c": {"300 K": [736, 539, 342, 158], "600 K": [963, 766, 569, 387], "900 K": [1008, 810, 611, 406]}}, "conductivity_over_relaxation_time_1e18_per_ohm_m_s": {"300 K": [0.011, 0.11, 1.1, 11], "600 K": [0.01, 0.1, 1.0, 9.8], "900 K": [0.0088, 0.088, 0.88, 8.4]}, "conductivity_over_relaxation_time_by_axis_1e18_per_ohm_m_s": {"a": {"300 K": [0.016, 0.16, 1.6, 16], "600 K": [0.015, 0.15, 1.5, 15], "900 K": [0.013, 0.13, 1.3, 12]}, "c": {"300 K": [4.2e-05, 0.00042, 0.0042, 0.046], "600 K": [8.1e-05, 0.00082, 0.0083, 0.1], "900 K": [0.00019, 0.0019, 0.019, 0.23]}}, "fermi_level_below_the_valence_band_top_eV": {"300 K": [-0.16, -0.1, -0.04, 0.04], "600 K": [-0.37, -0.25, -0.12, 0.01], "900 K": [-0.59, -0.41, -0.23, -0.03]}, "conductivity_mass_in_electron_masses": {"300 K": [2.6, 2.6, 2.6, 2.6], "600 K": [2.8, 2.8, 2.8, 2.9], "900 K": [3.2, 3.2, 3.2, 3.4]}, "seebeck_mass_in_electron_masses": {"300 K": [5.6, 5.6, 5.5, 4.7], "600 K": [4.3, 4.3, 4.3, 3.9], "900 K": [3.7, 3.7, 3.6, 3.4]}, "highest_power_factor_over_relaxation_time_1e10_W_per_m_K2_s": {"300 K": 18, "600 K": 31, "900 K": 36}, "doping_at_that_power_factor_per_cm3": {"300 K": 6e+20, "600 K": 1e+21, "900 K": 1e+21}, "seebeck_coefficient_at_that_power_factor_microvolt_per_K": {"300 K": 171, "600 K": 178, "900 K": 207}, "gap_of_these_bands_eV": 5.1}, "structure": {"cell": {"a": 3.898, "c": 19.401}, "sites": [["Sm", "6c", 0, 0, 0.2419], ["O", "6c", 0, 0, 0.1215], ["F", "6c", 0, 0, 0.3697]], "relaxed_in": "r²SCAN", "starting_structure": "a calculated one from the Materials Project"}, "ground_state": {"method": "r²SCAN", "program": "our DFT code", "energy_above_hull_meV_per_atom": 0, "magnetic_order_without_4f_moments": "none"}, "notes_on_the_results": {"notes": ["The bands have a gap of 5.10 eV, against a gap of 5.12 eV without spin–orbit coupling. The 4f electrons of Sm are held in the core. That leaves out their moments, which would scatter the carriers, and their levels, which may lie in the gap and trap them.", "Within 0.3 eV of their top, the valence bands have maxima at a point near k = (0.33, 0.33, 0) (2 valleys) and at Γ (one valley, 0.26 eV lower). Here k is in the reciprocal axes of the conventional cell. Valleys with a barrier of under 15 meV between them count as one.", "The values without an axis are for grains of all orientations side by side. It can conduct under 5% as well along c as it does at best, so the coefficient there is of little use.", "The highest power factor is sought among the dopings of 10¹⁷ to 10²¹ per cm³ that give the coefficient the carriers' own sign, and leave the Fermi level within 0.5 eV of the gap. At 600 and 900 K it is still rising at one of those limits."]}, "run_times": {"this_property": ["VASP, r²SCAN single point, 2 runs (6 atoms): 18 s (64 k-points, light settings) and 66 s (256 k-points) on 4 vCPUs (AMD EPYC).", "VASP, r²SCAN single point with band energies (6 atoms, 108 k-points, bands at 107 k-points): 92 s on 4 vCPUs (AMD EPYC).", "VASP, r²SCAN+SOC single point with band energies, 2 runs (6 atoms, 108 k-points): 2.8 min (bands at 58 k-points) and 3.5 min (bands at 76 k-points) on 16 vCPUs.", "BoltzTraP2, band interpolation and Boltzmann transport (6 atoms, 4 bands, 110 irreducible k-points): 6 s on 4 vCPUs (AMD EPYC).", "BoltzTraP2, band interpolation and search for valleys (6 atoms, 4 bands, 110 irreducible k-points): 3 s on 4 vCPUs (AMD EPYC).", "Together these used 1.9 vCPU-hours."]}}